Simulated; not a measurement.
{"formula": "MgTi2O5", "space_group": "P2_1", "property": "refractive index and optical absorption", "method": {"name": "r²SCAN by independent particles, moved to HSE06's gap, without excitons, local fields, phonons or spin–orbit coupling", "program": "dft", "known_error": "In our tests on 54 crystals with direct gaps over 1.2 eV, it missed the refractive index measured below the gap by 3% on average, while Abbe numbers were about a quarter too high, and absorption near the edge was often only half the measured."}, "notes": ["The onsets share the error of HSE06's gap. In our tests on 35 oxides of early transition metals to which it gave over 4 eV, HSE06's gap was always wider than the measured one, mostly an edge of absorption, by 1.0 eV on average.", "The remaining notes are on the crystal's structure and ground state.", "In a wide-gap oxide of Ti, V, Nb, Ta, Mo or W, the gap in r²SCAN is typically 0 to 15% below the measured edge of absorption, by our tests."], "values": {"refractive_index_at_long_wavelengths": 2.09, "electronic_permittivity": 4.35, "refractive_index_at_589_nm": 2.15, "refractive_index_at_589_nm_by_polarisation": {"along b": 2.1, "at 18° from c": 2.15, "at 11° from a": 2.19}, "birefringence_at_long_wavelengths": 0.081, "birefringence_at_589_nm": 0.089, "abbe_number": 25, "onset_of_direct_absorption_at_1_per_μm_eV": 4.71, "onset_above_band_gap_eV": 0.09, "onset_of_direct_absorption_at_10_per_μm_eV": 4.98, "direct_absorption_at_589_nm_per_μm": 0, "efficiency_of_an_ideal_solar_cell_0.5_μm_thick_by_direct_absorption_percent": 0.0}, "measured": ["Measured on MgTi2O5 (Cmcm): refractive index 2.19 (at 589 nm, middle principal value).", "Measured on MgTi2O5 (Cmcm): refractive index 2.23 (at 589 nm, greatest principal value).", "Measured on MgTi2O5 (Cmcm): refractive index 2.11 (at 589 nm, least principal value)."], "structure": {"cell": {"a": 5.215, "b": 9.976, "c": 10.534, "beta": 96.55}, "sites": [["Mg", "2a", 0.0117, 0.0009, 0.3967], ["Mg", "2a", 0.2316, 0.817, 0.9525], ["Mg", "2a", 0.3398, 1, 0.7331], ["Ti", "2a", 0.1024, 0.3174, 0.3765], ["Ti", "2a", 0.1094, 0.6823, 0.3776], ["Ti", "2a", 0.2237, 0.1882, 0.9571], ["Ti", "2a", 0.3194, 0.4984, 0.9359], ["Ti", "2a", 0.4449, 0.3125, 0.711], ["Ti", "2a", 0.4452, 0.6927, 0.7101], ["O", "2a", 0.0289, 0.0034, 0.5911], ["O", "2a", 0.0713, 0.6267, 0.9827], ["O", "2a", 0.0979, 0.3662, 0.9835], ["O", "2a", 0.1387, 0.1807, 0.7741], ["O", "2a", 0.1482, 0.8183, 0.7633], ["O", "2a", 0.1795, 0.3147, 0.5664], ["O", "2a", 0.1919, 0.6857, 0.5622], ["O", "2a", 0.2603, 0.1397, 0.3515], ["O", "2a", 0.2624, 0.8644, 0.3486], ["O", "2a", 0.2878, 0.5032, 0.7497], ["O", "2a", 0.4044, 0.3659, 0.3159], ["O", "2a", 0.4051, 0.0079, 0.9306], ["O", "2a", 0.4137, 0.6377, 0.3186], ["O", "2a", 0.4787, 0.1816, 0.1059], ["O", "2a", 0.4902, 0.8202, 0.1088]], "relaxed_in": "r²SCAN", "starting_structure": "a calculated one from the Materials Project"}, "ground_state": {"method": "r²SCAN", "program": "dft", "energy_above_hull_meV_per_atom": 0, "magnetic_order": "none"}, "notes_on_the_results": {"notes": ["Every transition is moved up by 1.24 eV, which makes the least direct gap 4.70 eV, as in HSE06. The band gap in HSE06 is 4.63 eV, and without phonons nothing is absorbed between the two.", "The transition across r²SCAN's least direct gap, at Γ, is forbidden or nearly so: its Kane energy 2|p|²/m is under 0.01 eV. The first transition at that point whose mean Kane energy is 1 eV or more lies 0.82 eV higher.", "Some polarisation reaches 1 per μm at 4.70 eV, and at 4.83 eV all of them do, a spread of 0.12 eV. The first polarisation lies at 31° from c and the last at 22° from a, 87° apart.", "Up to 12 eV, the mean ε₂, smoothed, has peaks of 6.5 at 6.1 eV and 6.6 at 8.6 eV."]}, "run_times": {"this_property": ["HSE06 single point with band energies (48 atoms, 12 k-points, bands at 8 k-points): 2.7 min on 16 vCPUs (AMD EPYC).", "r²SCAN single point with independent-particle optics, 2 runs (48 atoms, 45 k-points): 82 s (1 k-point for the optics, 130 empty bands) and 20 min (186 empty bands) on 16 vCPUs (AMD EPYC).", "Together these used 6.4 vCPU-hours."]}}